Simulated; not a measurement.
{"material": "amorphous Zr₉₀Al₁₀ oxynitride with 35% N", "family": "amorphous high-κ oxides", "design": {"base": "Zr", "second": "Al", "second_percent": 10, "third": null, "third_percent": 0, "fourth": null, "fourth_percent": 0, "nitrogen": 35}, "nominal_atomic_percent": {"Al": 3.76, "N": 21.84, "O": 40.56, "Zr": 33.84}, "method": "One cell of this glass, which learned potentials quenched from the melt and DFT then relaxed. One cell's values scatter about the glass's. Springs kept the hot anions from pairing. So fast a quench leaves more disorder than a real glass has, and the composition may really crystallise or unmix. VASP then calculated the cells in r²SCAN+rVV10 at one k-point, without spin. A cell counts as relaxed if no force is over 0.15 eV/Å. A learned potential proposes how the ions follow a strain or a field, and directions in which it slides are pinned. That can leave one cell's modulus a fifth too high. The moduli are Voigt's averages, an upper bound. Neighbours are counted within 1.32 times the cation's usual distance to its three nearest anions, and their means are over the cations. The mean bond length averages each kind of bond's median. The formation energy is from the elements' crystals and molecules, whose runs had their own cutoff and k-meshes, with no correction. The electrons' responses are plain r²SCAN's. The spectrum is of independent electrons on a finer mesh, with the empty bands raised by HSE06's shift. Tauc's line is fitted where α is 30,000 to 200,000 per cm, and no gap is given where it ends well below the cells' lowest transitions. The index is at 633 nm, from ε∞ in a finite field, with that spectrum's dispersion.", "check_against_measurements": {"summary": "Against measurements on dense films and bulk glasses of oxides and oxynitrides, this method's mean error, and its root-mean-square error in a change, were: density 1% low and 5% (45 cases); Young's modulus 18% low and 21% (29 cases); index 1% high and 3% (34 cases); dielectric constant κ 3% low and 37% (76 cases); Tauc gap 13% low and 23% (31 cases, and 1 with no value). Over amorphous materials of all sorts, they were 1% high and 2% for 50 bond lengths, and 1% high and 13% for 53 coordination numbers. No formation energy or thermal conductivity was compared.", "properties": {"density": {"bar": "met", "least_change_taken_as_resolved": "12%"}, "Young's modulus": {"bar": "missed, with an error in a change of 21% (23% among films), against a bar of 11% and 64% for predicting no change", "least_change_taken_as_resolved": "26%"}, "refractive index": {"bar": "missed, with an error in a change of 4.1% among films, against a bar of 3.5% and 19% for predicting no change", "least_change_taken_as_resolved": "7%"}, "dielectric constant κ": {"bar": "missed, with an error in a change of 37% (45% among films), against a bar of 15% and 90% for predicting no change", "least_change_taken_as_resolved": "57%"}, "Tauc gap": {"bar": "missed, with an error in a change of 23%, against a bar of 9% and 39% for predicting no change", "least_change_taken_as_resolved": "26%"}, "mean bond length": {"bar": "missed, with an error in a change of 2.7% among films, against a bar of 2% and 22% for predicting no change", "least_change_taken_as_resolved": "4%"}, "mean coordination number": {"bar": "missed, with an error in a change of 13% (15% among films), against a bar of 10% and 69% for predicting no change", "least_change_taken_as_resolved": "17%"}}}, "known_limit": "In the comparison with measurements, five of nine films with much La or Zr had a calculated κ of 1.6 to 1.8 times the measured one, though two of LaLuO₃ had a third too little. So a rise in κ that comes from adding either may not be real.", "atoms_in_the_cell": {"Al": 4, "N": 22, "O": 41, "Zr": 34}, "density_g_per_cm3": 5.465, "youngs_modulus_gpa": 151.769, "mean_coordination": 6.0, "mean_bond_length_angstrom": 2.128, "formation_energy_ev_per_atom": -2.871, "bulk_modulus_gpa": 132.597, "shear_modulus_gpa": 57.961, "failures": [], "structure_from_the_learned_potential": {"cubic_cell_side_angstrom": 10.825, "positions_angstrom": {"Al": [[1.589, 0.031, 2.821], [8.818, 9.471, 1.575], [0.889, 0.025, 10.605], [6.237, 9.483, 2.79]], "N": [[2.412, 9.332, 2.037], [7.586, 1.054, 5.985], [8.498, 7.609, 1.969], [2.696, 5.086, 7.773], [5.284, 3.732, 10.695], [2.711, 0.31, 10.249], [3.651, 3.735, 2.582], [7.414, 8.507, 9.942], [5.406, 6.445, 9.595], [2.344, 6.055, 10.343], [5.432, 0.251, 9.3], [0.116, 1.437, 9.754], [3.381, 8.608, 10.006], [2.8, 1.283, 3.396], [0.453, 7.148, 2.262], [2.125, 2.391, 5.904], [9.673, 9.409, 5.429], [4.906, 2.203, 5.248], [3.468, 1.897, 8.098], [2.382, 3.352, 10.655], [7.941, 2.253, 0.083], [8.55, 4.778, 2.518]], "O": [[6.879, 9.251, 6.751], [8.709, 7.484, 7.875], [8.949, 6.614, 4.864], [6.782, 5.899, 7.333], [7.362, 10.419, 1.832], [0.963, 7.603, 4.927], [10.408, 0.953, 6.526], [8.59, 4.039, 5.549], [3.11, 4.79, 5.099], [10.779, 5.852, 7.469], [5.901, 5.801, 2.04], [6.393, 2.883, 2.9], [7.67, 5.395, 10.775], [8.412, 4.21, 8.386], [10.337, 9.548, 8.053], [9.885, 9.94, 2.877], [0.255, 2.148, 3.773], [6.243, 5.026, 4.612], [0.762, 0.741, 1.429], [8.048, 0.811, 8.643], [1.04, 10.51, 4.509], [0.543, 4.669, 4.895], [8.629, 2.1, 3.786], [0.209, 3.393, 8.09], [2.058, 10.61, 7.188], [5.817, 3.233, 7.669], [3.126, 9.334, 5.005], [5.206, 10.51, 3.768], [4.165, 7.177, 4.58], [6.585, 8.259, 4.027], [5.439, 8.643, 1.44], [4.673, 10.63, 6.6], [4.989, 0.884, 1.044], [0.566, 9.135, 10.481], [10.328, 4.09, 10.585], [0.398, 4.188, 2.191], [10.538, 6.706, 10.269], [1.922, 7.731, 7.344], [3.221, 6.468, 2.195], [4.643, 8.18, 7.445], [9.13, 10.134, 10.808]], "Zr": [[3.989, 1.981, 10.083], [7.45, 6.304, 3.489], [4.726, 1.723, 2.919], [1.19, 1.704, 7.737], [3.902, 9.878, 0.709], [2.506, 7.892, 3.523], [4.498, 5.338, 3.639], [9.827, 3.798, 3.867], [8.641, 10.293, 6.964], [7.199, 0.315, 10.564], [7.078, 3.749, 1.188], [3.809, 3.437, 6.755], [1.609, 7.682, 0.557], [3.636, 4.79, 0.703], [9.574, 8.433, 9.554], [7.015, 2.805, 4.915], [1.573, 5.905, 6.232], [3.485, 6.911, 8.744], [6.456, 4.649, 9.075], [0.892, 5.007, 9.195], [9.935, 5.782, 1.276], [9.879, 0.604, 4.517], [9.257, 2.496, 9.276], [0.727, 2.71, 0.726], [3.66, 10.159, 8.524], [8.8, 5.601, 6.885], [6.552, 7.165, 0.411], [0.796, 9.233, 6.367], [3.162, 0.648, 5.373], [5.105, 8.881, 5.449], [2.016, 3.271, 3.991], [6.636, 7.769, 8.167], [10.013, 8.051, 3.793], [6.016, 1.167, 7.363]]}}, "structure_relaxed_by_dft": {"cubic_cell_side_angstrom": 10.824, "positions_angstrom": {"Al": [[1.544, 0.031, 2.822], [8.827, 9.497, 1.599], [0.887, 0.029, 10.592], [6.218, 9.485, 2.806]], "N": [[2.388, 9.323, 2.053], [7.641, 1.015, 5.942], [8.531, 7.626, 1.988], [2.707, 5.066, 7.769], [5.277, 3.74, 10.684], [2.725, 0.289, 10.26], [3.66, 3.734, 2.585], [7.396, 8.525, 9.946], [5.415, 6.438, 9.579], [2.307, 6.049, 10.324], [5.442, 0.213, 9.27], [0.132, 1.449, 9.731], [3.398, 8.577, 10.056], [2.777, 1.298, 3.348], [0.498, 7.132, 2.285], [2.159, 2.39, 5.902], [9.683, 9.38, 5.442], [4.933, 2.173, 5.209], [3.5, 1.903, 8.11], [2.394, 3.34, 10.669], [7.919, 2.273, 0.033], [8.568, 4.795, 2.5]], "O": [[6.839, 9.291, 6.765], [8.7, 7.55, 7.847], [8.952, 6.594, 4.858], [6.796, 5.907, 7.333], [7.349, 10.411, 1.848], [0.953, 7.6, 4.936], [10.413, 0.938, 6.551], [8.6, 4.025, 5.58], [3.119, 4.781, 5.089], [10.785, 5.887, 7.475], [5.919, 5.803, 2.046], [6.378, 2.905, 2.893], [7.642, 5.402, 10.763], [8.443, 4.243, 8.401], [10.378, 9.548, 8.058], [9.889, 9.971, 2.905], [0.234, 2.16, 3.836], [6.267, 5.047, 4.618], [0.739, 0.736, 1.418], [8.015, 0.803, 8.622], [1.029, 10.548, 4.529], [0.546, 4.687, 4.91], [8.612, 2.13, 3.753], [0.166, 3.397, 8.07], [2.071, 10.628, 7.21], [5.9, 3.193, 7.613], [3.067, 9.299, 5.042], [5.133, 10.481, 3.762], [4.146, 7.164, 4.581], [6.577, 8.268, 4.045], [5.428, 8.632, 1.467], [4.648, 10.628, 6.582], [5.03, 0.875, 1.029], [0.564, 9.14, 10.49], [10.333, 4.097, 10.593], [0.426, 4.159, 2.216], [10.52, 6.719, 10.276], [1.951, 7.73, 7.352], [3.244, 6.457, 2.17], [4.632, 8.187, 7.464], [9.119, 10.137, 10.817]], "Zr": [[3.996, 1.985, 10.087], [7.446, 6.334, 3.48], [4.723, 1.73, 2.935], [1.172, 1.714, 7.714], [3.883, 9.884, 0.746], [2.484, 7.856, 3.502], [4.52, 5.332, 3.643], [9.822, 3.821, 3.886], [8.657, 10.23, 6.963], [7.173, 0.311, 10.571], [7.099, 3.758, 1.195], [3.825, 3.422, 6.749], [1.623, 7.683, 0.542], [3.629, 4.788, 0.704], [9.587, 8.451, 9.558], [7.022, 2.798, 4.922], [1.594, 5.906, 6.232], [3.485, 6.898, 8.743], [6.483, 4.637, 9.066], [0.841, 5.014, 9.184], [9.963, 5.79, 1.287], [9.827, 0.634, 4.537], [9.243, 2.474, 9.219], [0.722, 2.706, 0.718], [3.664, 10.142, 8.528], [8.802, 5.624, 6.876], [6.519, 7.179, 0.398], [0.834, 9.239, 6.362], [3.137, 0.611, 5.333], [5.074, 8.869, 5.455], [2.002, 3.286, 3.978], [6.63, 7.785, 8.17], [10.015, 8.057, 3.809], [6.051, 1.118, 7.347]]}}, "run_times": ["melt and quench on the learned potential PET-MAD-S 1.6 (with VASP's single points, to correct its pressure), 6 runs (96 to 101 atoms): 4,256 to 7,794 s each on 4 vCPUs (AMD EPYC, Intel Xeon).", "r²SCAN+rVV10 relaxation in VASP, 6 runs (96 to 101 atoms): 398 to 1,040 s each on 16 vCPUs (AMD EPYC, Intel Xeon).", "r²SCAN response to a field in VASP, 4 runs (96 to 101 atoms): 1,545 to 2,764 s each on 16 vCPUs (AMD EPYC, Intel Xeon).", "r²SCAN+rVV10 force constants in VASP, 4 runs (96 to 101 atoms): 500 to 803 s each on 16 vCPUs (AMD EPYC, Intel Xeon).", "r²SCAN+rVV10 elastic constants in VASP, 6 runs (96 to 101 atoms): 612 to 1,096 s each on 16 vCPUs (AMD EPYC, Intel Xeon).", "HSE06 levels in VASP, 4 runs (96 to 101 atoms): 222 to 673 s each on 16 vCPUs (AMD EPYC, Intel Xeon).", "r²SCAN optical spectrum in VASP, 4 runs (96 to 101 atoms): 769 to 1,023 s each on 16 vCPUs (AMD EPYC)."]}